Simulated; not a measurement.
{"material": "amorphous SiO₂/largely crystalline HfO₂ with an oxide layer of 50% Nd and 50% U, at 3.6×10¹⁴ cations/cm²", "family": "thinner and thicker dipole layers between amorphous silica and largely crystalline hafnia", "design": {"dopant": "U", "codopant": "Nd", "share": 50, "cations": 4}, "added_cations_1e14_per_cm2": {"Nd": 1.81, "U": 1.81}, "method": "Learned potentials made this structure. NEP89 quenched the two films, and PET-MAD relaxed them, and then, with every mass set to 25 u, melted the middle of the stack at 5000 K, held it at 3200 K for 4.5 ps, cooled it to 1400 K in 9 ps and then to 100 K, and relaxed it. r²SCAN in our DFT code at 500 eV (PAW, Γ point, dipole correction) then relaxed it for up to 12 steps, towards 0.12 eV/Å. Atoms tagged 0 stayed where the potentials put them, and those tagged 2 moved as one body. The undoped stacks' and crystalline oxides' values were calculated beforehand in our DFT code, with the same PAW files. A threshold shift is the vacuum step of a blank, which is the same stack with a layer of HfO₂, less this stack's. The learned potential is poor for open 4f shells, so it melted La in place of Nd, and only the DFT relaxation tells the two apart. There Nd is trivalent, with its 4f electrons held in the core, so their levels are left out of the gap. The blank's layer has as many cations as this one. What HSE06 adds to the blank is taken from a blank with eight. No cell was tested for whether bonds still join the silica to the hafnia.", "check_against_measurements": "At this dose the method failed its check. With La, Al and Y, mean shifts from the blank were 0.165 V off, where predicting no shift gives 0.166, though the three came out in the measured order. From the stack with no layer, which wasn't the check's zero, they were 0.05 V off. The measured values were interpolated or scaled from other doses, and the other elements and quantities are unchecked at this one. No measured shift was compared for Nd. No measured shift was compared for U.", "limits": "There is no silicon channel, gate metal or fixed charge, and the layer was put at the interface by hand. The potentials have no explicit long-range electrostatics. PET-MAD's energies favour large dipoles more than r²SCAN's do, so it probably exaggerates differences between layers. The slab's free faces can set its gap. The melt's height is fixed by an assumed volume for each oxide, which the added thickness mostly repeats.", "note": "This is one small glass. Its step scatters from glass to glass by 0.6 to 1.2 V, depending on the layer, so only the mean of many is a prediction. A state's shares are as our DFT code divides it among the atoms, and another division would give other shares.", "caution": "Some of these results are doubtful; see the notes after them.", "zero_of_the_shifts": "The blank only adds HfO₂ to HfO₂, which should shift nothing, yet its vacuum step lies 0.21 ± 0.05 V from that of the stack with no layer, for an unknown cause. So the zero of these shifts is unsure by about that much, and those from the blank were mostly more negative than the measured ones.", "threshold_shift_of_all_cells_V": {"mean": -0.228, "standard_error": 0.063, "cells": 125, "mean_from_the_stack_with_no_layer": -0.016}, "r2SCAN": {"vacuum_step_hafnia_less_silica_eV": -1.58, "slab_gap_eV": 1.87, "highest_filled_state_shares": {"O": 0.79, "Si": 0.0, "Hf": 0.01, "U": 0.18, "Nd": 0.0}, "lowest_empty_state_shares": {"O": 0.1, "Si": 0.0, "Hf": 0.01, "U": 0.89, "Nd": 0.0}, "threshold_shift_V": 0.921, "largest_force_left_eV_per_angstrom": 0.074, "dopants": {"Nd": {"effective_coordination_number": 6.4, "oxygen_bond_angstrom": 2.447, "share_of_its_oxygens_on_Si": 0.31, "share_of_its_oxygens_on_Hf": 0.77}, "U": {"effective_coordination_number": 3.54, "oxygen_bond_angstrom": 1.954, "share_of_its_oxygens_on_Si": 0.22, "share_of_its_oxygens_on_Hf": 0.67}}, "Si_O_Si_bridges": 43, "oxygens_on_one_Si": 10, "O_O_bonds": 0}, "structure_from_the_learned_potentials": {"cell_angstrom": [10.5, 10.5, 28.0], "elements": "O O Si O O Si O O O O Si Si O Si O O Si Si Si O Si O O O Si Si O O O O Si Si O O O O Si O O O O O Si O Si Si O Si O O O O Si O O O O O O O O Si O Si Si Si O O Si O O O O O Hf O O O O O O Hf Hf Hf Hf O Hf Hf O O O O O O O Hf O Hf O O O O O O Hf O Hf Hf O O Hf O Hf O O O O O Hf Hf Hf O O Hf O O O Hf O O O Hf Hf O O Hf O O O O Hf Hf O O O U O O U O Nd O O O O O Nd", "tags": "1001110011011110011100101001010001101000000101000011000101100111111101012112212121111221111122222121122112221122212211111111222211122122121122221111111111111", "positions_angstrom": [[9.84, 7.483, 13.882], [4.109, 6.675, 7.276], [1.584, 4.051, 7.799], [9.282, 9.62, 12.261], [4.623, 5.564, 14.713], [2.833, 3.444, 10.411], [2.352, 7.379, 5.523], [8.678, 5.124, 7.416], [5.536, 2.205, 13.095], [8.77, 3.507, 9.47], [1.629, 8.667, 6.244], [0.611, 7.583, 14.831], [2.67, 8.07, 10.152], [1.642, 9.066, 9.394], [6.955, 0.088, 12.255], [1.655, 8.47, 7.87], [7.398, 9.168, 8.332], [4.115, 8.419, 10.785], [8.159, 10.254, 11.216], [3.968, 8.538, 12.409], [3.836, 0.393, 6.101], [2.869, 3.189, 7.331], [5.034, 7.094, 10.537], [0.127, 3.354, 7.635], [2.862, 8.664, 13.582], [7.943, 5.652, 6.052], [7.91, 9.407, 5.232], [0.411, 9.272, 10.441], [6.96, 10.434, 7.412], [4.505, 9.9, 10.111], [5.672, 6.67, 7.696], [6.789, 10.482, 5.791], [5.194, 10.15, 5.551], [2.124, 0.105, 9.317], [6.126, 10.342, 14.697], [5.534, 3.272, 6.458], [0.38, 9.954, 11.955], [0.074, 8.82, 5.756], [6.182, 8.06, 8.392], [6.534, 6.389, 6.365], [7.602, 4.289, 5.18], [2.514, 9.981, 5.849], [3.943, 3.288, 6.102], [3.672, 2.064, 10.002], [9.007, 8.393, 5.958], [6.568, 0.981, 13.598], [3.984, 0.674, 7.707], [2.973, 6.073, 6.27], [8.116, 2.613, 7.083], [3.692, 1.853, 5.347], [9.662, 3.162, 11.828], [1.665, 3.947, 9.41], [9.042, 3.619, 7.931], [3.614, 4.779, 5.448], [7.008, 1.477, 5.147], [3.856, 4.687, 10.217], [8.846, 6.849, 5.405], [2.178, 3.31, 11.864], [0.632, 6.275, 15.841], [8.65, 8.45, 7.556], [5.913, 5.393, 8.664], [3.655, 0.598, 9.299], [8.922, 1.0, 10.498], [8.675, 2.571, 10.746], [6.333, 3.42, 12.297], [5.223, 5.5, 10.209], [0.428, 9.018, 15.555], [2.105, 7.253, 14.14], [7.038, 2.917, 5.917], [7.688, 9.415, 9.91], [1.665, 5.462, 7.021], [7.26, 4.066, 13.437], [0.474, 6.013, 22.847], [4.529, 1.059, 16.607], [2.97, 4.349, 18.728], [8.114, 7.755, 20.838], [5.393, 0.759, 21.033], [5.955, 4.824, 11.511], [8.158, 2.503, 22.792], [9.256, 9.665, 19.168], [0.468, 2.514, 22.852], [2.855, 7.541, 18.692], [10.496, 9.726, 17.427], [4.895, 9.652, 16.351], [6.115, 5.679, 16.065], [0.466, 9.516, 22.853], [6.866, 4.254, 22.42], [5.263, 2.611, 17.429], [9.053, 7.882, 17.122], [7.244, 7.514, 13.236], [4.13, 8.934, 18.175], [3.148, 6.684, 16.746], [8.114, 4.252, 20.834], [8.158, 9.5, 22.798], [5.393, 4.259, 21.03], [1.616, 7.765, 22.424], [0.143, 0.761, 21.036], [0.185, 2.41, 17.166], [2.864, 7.77, 20.837], [4.106, 2.717, 19.132], [9.447, 2.5, 19.073], [8.114, 0.751, 20.84], [5.393, 7.762, 21.032], [9.138, 5.915, 19.208], [8.478, 3.478, 15.042], [0.141, 7.764, 21.037], [4.278, 2.51, 21.319], [6.864, 7.755, 22.422], [2.149, 3.94, 14.37], [4.274, 4.338, 17.028], [1.614, 0.764, 22.427], [8.163, 5.999, 22.793], [9.529, 2.508, 21.321], [7.889, 1.668, 14.254], [5.717, 2.507, 22.847], [2.909, 9.516, 22.797], [4.102, 6.013, 19.237], [1.494, 5.816, 18.843], [8.063, 4.18, 18.652], [0.646, 2.846, 13.058], [10.397, 6.408, 17.738], [6.156, 7.794, 16.256], [9.111, 0.76, 16.997], [8.022, 0.771, 18.684], [2.864, 4.262, 20.834], [2.914, 6.014, 22.788], [2.912, 2.517, 22.795], [9.531, 6.008, 21.32], [3.512, 9.27, 14.918], [0.654, 0.99, 12.361], [1.002, 8.15, 18.193], [9.527, 9.511, 21.324], [6.863, 0.754, 22.424], [6.845, 2.484, 18.7], [5.72, 6.008, 22.844], [4.281, 6.011, 21.315], [1.174, 0.763, 17.609], [0.143, 4.259, 21.036], [7.879, 5.753, 15.142], [7.118, 2.611, 11.163], [1.619, 4.262, 22.422], [4.277, 9.511, 21.322], [5.716, 9.507, 22.85], [2.864, 0.768, 20.84], [1.712, 3.733, 17.247], [8.457, 5.983, 13.008], [6.72, 3.573, 16.225], [6.727, 5.583, 18.033], [2.759, 5.28, 15.492], [1.5, 9.228, 12.886], [7.178, 7.862, 18.589], [9.33, 4.217, 17.057], [6.662, 10.085, 17.851], [9.823, 4.565, 13.827], [10.365, 2.481, 15.173], [8.97, 6.067, 11.266], [8.066, 8.862, 14.896]]}, "structure_after_r2SCAN": {"cell_angstrom": [10.5, 10.5, 28.0], "elements": "O O Si O O Si O O O O Si Si O Si O O Si Si Si O Si O O O Si Si O O O O Si Si O O O O Si O O O O O Si O Si Si O Si O O O O Si O O O O O O O O Si O Si Si Si O O Si O O O O O Hf O O O O O O Hf Hf Hf Hf O Hf Hf O O O O O O O Hf O Hf O O O O O O Hf O Hf Hf O O Hf O Hf O O O O O Hf Hf Hf O O Hf O O O Hf O O O Hf Hf O O Hf O O O O Hf Hf O O O U O O U O Nd O O O O O Nd", "tags": "1001110011011110011100101001010001101000000101000011000101100111111101012112212121111221111122222121122112221122212211111111222211122122121122221111111111111", "positions_angstrom": [[10.08, 7.343, 13.494], [4.109, 6.675, 7.276], [1.584, 4.051, 7.799], [9.393, 9.631, 12.238], [4.839, 5.556, 14.446], [2.899, 3.458, 10.348], [2.352, 7.379, 5.523], [8.678, 5.124, 7.416], [5.7, 2.199, 13.15], [8.746, 3.523, 9.464], [1.629, 8.667, 6.244], [0.794, 7.538, 14.505], [2.797, 8.092, 10.123], [1.72, 9.052, 9.386], [7.085, 0.11, 12.196], [1.655, 8.47, 7.87], [7.398, 9.168, 8.332], [4.254, 8.453, 10.72], [8.277, 10.242, 11.17], [4.192, 8.648, 12.335], [3.836, 0.393, 6.101], [2.869, 3.189, 7.331], [5.124, 7.086, 10.539], [0.127, 3.354, 7.635], [3.058, 8.754, 13.467], [7.943, 5.652, 6.052], [7.91, 9.407, 5.232], [0.474, 9.224, 10.414], [6.96, 10.434, 7.412], [4.629, 9.931, 10.043], [5.672, 6.67, 7.696], [6.789, 10.482, 5.791], [5.194, 10.15, 5.551], [2.197, 0.098, 9.379], [6.46, 10.259, 14.622], [5.534, 3.272, 6.458], [0.491, 9.969, 11.893], [0.074, 8.82, 5.756], [6.182, 8.06, 8.392], [6.534, 6.389, 6.365], [7.602, 4.289, 5.18], [2.514, 9.981, 5.849], [3.943, 3.288, 6.102], [3.758, 2.096, 9.952], [9.007, 8.393, 5.958], [6.791, 0.975, 13.571], [3.984, 0.674, 7.707], [2.973, 6.073, 6.27], [8.116, 2.613, 7.083], [3.692, 1.853, 5.347], [9.72, 3.208, 11.762], [1.678, 3.93, 9.404], [9.042, 3.619, 7.931], [3.614, 4.779, 5.448], [7.008, 1.477, 5.147], [3.848, 4.751, 10.174], [8.846, 6.849, 5.405], [2.293, 3.306, 11.812], [0.854, 6.262, 15.543], [8.65, 8.45, 7.556], [5.913, 5.393, 8.664], [3.72, 0.611, 9.294], [9.036, 0.983, 10.429], [8.742, 2.538, 10.706], [6.442, 3.404, 12.288], [5.248, 5.496, 10.195], [0.5, 8.966, 15.207], [2.332, 7.289, 13.893], [7.038, 2.917, 5.917], [7.742, 9.399, 9.898], [1.665, 5.462, 7.021], [7.436, 4.151, 13.32], [0.655, 6.044, 22.545], [4.804, 1.116, 16.326], [3.153, 4.381, 18.455], [8.295, 7.786, 20.536], [5.575, 0.79, 20.731], [5.999, 4.736, 11.43], [8.34, 2.534, 22.491], [9.425, 9.649, 18.862], [0.65, 2.544, 22.55], [3.009, 7.582, 18.41], [10.629, 9.699, 17.077], [5.131, 9.684, 16.215], [6.318, 5.741, 15.85], [0.648, 9.547, 22.551], [7.047, 4.285, 22.118], [5.468, 2.647, 17.214], [9.221, 7.862, 16.792], [7.559, 7.296, 12.655], [4.285, 9.003, 17.999], [3.388, 6.716, 16.464], [8.295, 4.283, 20.533], [8.34, 9.531, 22.497], [5.574, 4.29, 20.728], [1.797, 7.796, 22.122], [0.325, 0.792, 20.734], [0.397, 2.37, 16.971], [3.045, 7.801, 20.535], [4.286, 2.738, 18.853], [9.65, 2.543, 18.78], [8.295, 0.782, 20.538], [5.574, 7.793, 20.73], [9.306, 5.966, 18.922], [8.693, 3.576, 14.885], [0.323, 7.795, 20.735], [4.459, 2.541, 21.017], [7.046, 7.786, 22.121], [2.402, 3.882, 14.236], [4.48, 4.358, 16.758], [1.795, 0.795, 22.125], [8.344, 6.03, 22.491], [9.71, 2.54, 21.02], [8.071, 1.768, 14.161], [5.898, 2.538, 22.545], [3.091, 9.546, 22.496], [4.256, 6.046, 18.94], [1.667, 5.836, 18.527], [8.215, 4.225, 18.342], [0.767, 2.855, 12.974], [10.563, 6.354, 17.42], [6.311, 7.81, 16.048], [9.294, 0.799, 16.751], [8.199, 0.786, 18.415], [3.046, 4.293, 20.532], [3.096, 6.045, 22.486], [3.093, 2.548, 22.494], [9.712, 6.039, 21.019], [3.686, 9.326, 14.822], [0.705, 1.023, 12.244], [1.172, 8.156, 17.842], [9.708, 9.542, 21.023], [7.044, 0.785, 22.122], [7.034, 2.497, 18.496], [5.902, 6.039, 22.542], [4.463, 6.042, 21.014], [1.363, 0.704, 17.285], [0.324, 4.29, 20.734], [8.033, 5.932, 14.908], [7.206, 2.551, 11.172], [1.8, 4.293, 22.12], [4.458, 9.542, 21.021], [5.897, 9.538, 22.549], [3.046, 0.799, 20.539], [1.906, 3.705, 17.014], [8.828, 5.838, 12.469], [7.036, 3.682, 16.173], [6.902, 5.682, 17.835], [2.994, 5.3, 15.241], [1.709, 9.337, 12.767], [7.494, 7.892, 18.323], [9.579, 4.337, 16.816], [6.82, 10.071, 17.691], [10.069, 4.605, 13.676], [10.55, 2.503, 14.989], [9.692, 6.028, 10.89], [8.159, 8.45, 14.576]]}, "notes_on_the_results": {"known_limit": "Where our DFT code holds a lanthanide's 4f shell in the core, it uses pslibrary's PAW files with an added f projector. That projector was set by agreement with VASP, so a repeat in VASP isn't wholly independent. "}, "run_times": ["melt and quench of 2 cells with the learned potential PET-MAD, 64 runs (157 atoms): 1,991 to 5,179 s each on 4 vCPUs (AMD EPYC, Intel Xeon).", "r²SCAN relaxation in our DFT code, 126 runs (157 atoms): 367 to 2,082 s each on 16 vCPUs (AMD EPYC, Intel Xeon).", "HSE06 single point in our DFT code, 4 runs (157 atoms): 545 to 947 s each on 16 vCPUs (AMD EPYC)."]}